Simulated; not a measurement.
{"formula": "HoZn2", "space_group": "Imma", "property": "Bader charges", "method": {"name": "r²SCAN, with Bader's analysis of the density", "program": "our DFT code", "known_error": "In our tests on ten compounds of lanthanides with 4f in the core, our DFT code's charge on the lanthanide was 0.03 to 0.08 e higher than VASP's, and no other element's differed by more."}, "notes": ["A Bader charge is not an oxidation state: in a salt it's usually smaller, and in an alloy it also counts how the atoms share the space.", "Our own script averages the atoms' charges, and gives any maximum of the density on a bond between two like atoms of a non-metal or metalloid to those atoms.", "Electrons between the atoms, as in an electride, count as an atom's unless the density has a maximum there.", "The remaining notes are on the crystal's structure and ground state.", "Ho is calculated as trivalent, with its 4f electrons held in the core, so their moment and levels are left out. Its PAW file is pslibrary's, regenerated with an added f projector that was set by agreement with VASP."], "caution": "The crystal's structure or ground state is in some doubt; see the notes after the results.", "values": {"mean_charges_e": {"Ho": 1.52, "Zn": -0.76}, "mean_basin_volumes_Å3": {"Ho": 17.4, "Zn": 20.2}}, "structure": {"cell": {"a": 4.405, "b": 7.006, "c": 7.492}, "sites": [["Ho", "4e", 0, 0.25, 0.0281], ["Zn", "8h", 0, 0.0424, 0.666]], "relaxed_in": "r²SCAN", "starting_structure": "a measured one from the Crystallography Open Database"}, "ground_state": {"method": "r²SCAN", "program": "our DFT code", "energy_above_hull_meV_per_atom": 0, "magnetic_order_without_4f_moments": "none"}, "notes_on_the_results": {"notes": ["The remaining notes are on the crystal's structure and ground state.", "Only estimates put some other structures of this formula higher, so one may still be lower. They rest partly on a stored DFT result in VASP's r²SCAN, shifted by a fit to the scale of our DFT code's r²SCAN, and partly on structures that a learned potential relaxed, and DFT didn't."]}, "run_times": {"this_property": ["Our DFT code, r²SCAN single point with Bader charges (6 atoms, 768 k-points): 19 s on 4 vCPUs (AMD EPYC)."]}}